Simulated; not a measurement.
{"formula": "MgMn5Cr(PO4)6", "space_group": "P1", "property": "effective masses", "method": {"name": "r²SCAN+U without spin–orbit coupling or phonons, as the bare bands' conductivity masses, averaged over each edge's carriers at 300 K", "program": "The DFT code and BoltzTraP2 26.3.1"}, "notes": ["A carrier's mass is the harmonic mean over directions.", "The distance to the next band is the least at one k-point, among the states within 0.1 eV of the edge.", "A density-of-states mass is that of one band with both spins which would hold as many carriers.", "The moments are held in their order, which a real crystal may have lost at 300 K. Another order, even of nearly the same energy, can halve or double a heavy mass.", "Values are capped at 50 mₑ. A heavier mass is only rough, and the interpolation's noise can make it far too light.", "These masses can depend strongly on the U, and with the same U two codes differed by a quarter in one of our tests. Real carriers in such a crystal may hop as small polarons, which are left out.", "Coordinates of k are in the reciprocal axes of the conventional cell.", "The remaining notes are on the crystal's structure and ground state.", "In our tests on oxides, the gap in r²SCAN with a U missed measured ones by 0.5 eV on average, and was about as often too wide as too narrow.", "r²SCAN+U can choose the wrong magnetic order, or give one to a crystal that really has none."], "caution": "Some of these results are doubtful; see the notes after them.", "values": {"electron_mass_mₑ": 16, "electron_masses_by_direction_mₑ": {"at 3° from [011]": 8.7, "at 4° from [01−1]": 16, "at 3° from the normal to the bc plane": "over 50"}, "electron_density_of_states_mass_mₑ": 12, "effective_density_of_conduction_states_at_300_K_per_cm3": 9.9e+20, "conduction_bottom_at": "near k = (−0.09, 0.27, 0.29)", "distance_to_the_next_conduction_band_of_its_spin_eV": 0.23, "distance_to_the_conduction_bottom_of_the_other_spin_eV": 0.02, "hole_mass_mₑ": 7.8, "hole_masses_by_direction_mₑ": {"at 20° from [111]": 4.6, "at 12° from [1−1−1]": 9.3, "at 13° from [01−1]": 17}, "hole_density_of_states_mass_mₑ": 6.1, "effective_density_of_valence_states_at_300_K_per_cm3": 3.8e+20, "valence_top_at": "near k = (0.11, 0.22, −0.45)", "distance_to_the_next_valence_band_of_its_spin_eV": 0.04, "distance_to_the_valence_top_of_the_other_spin_eV": 0.07}, "structure": {"cell": {"a": 8.458, "b": 8.223, "c": 8.552, "alpha": 92.51, "beta": 116.14, "gamma": 119.51}, "sites": [["Mg", "1a", 0.0087, 0.0095, 0.017], ["Mn", "1a", 0.1813, 0.4776, 0.2757], ["Mn", "1a", 0.5664, 0.7781, 0.9592], ["Mn", "1a", 0.6131, 0.2894, 0.4896], ["Mn", "1a", 0.8368, 0.0924, 0.5772], ["Mn", "1a", 0.8388, 0.5906, 0.1726], ["Cr", "1a", 0.1809, 0.9841, 0.7724], ["P", "1a", 0.0879, 0.5739, 0.575], ["P", "1a", 0.1222, 0.1045, 0.4013], ["P", "1a", 0.3672, 0.8827, 0.1583], ["P", "1a", 0.4094, 0.3841, 0.0928], ["P", "1a", 0.6876, 0.6807, 0.6811], ["P", "1a", 0.6865, 0.1692, 0.8758], ["O", "1a", 0.0522, 0.0438, 0.5402], ["O", "1a", 0.0909, 0.59, 0.3933], ["O", "1a", 0.0505, 0.7274, 0.6167], ["O", "1a", 0.0617, 0.2491, 0.3416], ["O", "1a", 0.2278, 0.673, 0.1532], ["O", "1a", 0.2806, 0.2482, 0.8944], ["O", "1a", 0.2209, 0.939, 0.0245], ["O", "1a", 0.232, 0.3312, 0.1367], ["O", "1a", 0.2851, 0.5968, 0.7251], ["O", "1a", 0.3592, 0.2004, 0.4866], ["O", "1a", 0.4485, 0.0614, 0.7989], ["O", "1a", 0.5239, 0.9089, 0.1021], ["O", "1a", 0.4989, 0.6556, 0.5169], ["O", "1a", 0.5773, 0.36, 0.2354], ["O", "1a", 0.5102, 0.0245, 0.3605], ["O", "1a", 0.5479, 0.6001, 0.1032], ["O", "1a", 0.6945, 0.6898, 0.8683], ["O", "1a", 0.7382, 0.5328, 0.6561], ["O", "1a", 0.7392, 0.1963, 0.7249], ["O", "1a", 0.7571, 0.0298, 0.9519], ["O", "1a", 0.8213, 0.3635, 0.0329], ["O", "1a", 0.8907, 0.9004, 0.7376], ["O", "1a", 0.8911, 0.3641, 0.5276], ["O", "1a", 0.9935, 0.9188, 0.23]], "relaxed_in": "r²SCAN+U (U = 1.7 eV on Mn and 1 eV on Cr)", "starting_structure": "a calculated one from the Materials Project"}, "ground_state": {"method": "r²SCAN+U", "program": "dft", "energy_above_hull_meV_per_atom": 51, "magnetic_order": "ferrimagnetic", "kind_of_order_is_decided_in_this_method": false}, "notes_on_the_results": {"notes": ["Electrons, whose edge lies at a point near k = (−0.09, 0.27, 0.29): 8.72 mₑ at 3° from [011], 16.0 at 4° from [01−1] and 84 at 3° from the normal to the bc plane, with a harmonic mean of 15.9. Their density-of-states mass, that of one band with both spins which would hold as many carriers as all their valleys do, is 11.6 mₑ. At the edge's own wavevector, the next band of its spin lies 1.56 eV higher. Among the states within 0.1 eV of the edge, that vertical distance falls to about 0.23 eV. The other spin's edge lies about 0.02 eV higher.", "The gap of these bands, 1.52 eV, is well under HSE06's, 3.05, but HSE06 can overstate the gaps of such compounds, so either may be the nearer.", "The remaining notes are on the crystal's structure and ground state.", "The crystal's relaxation moved far from the starting structure.", "The magnetic order is undecided, since the lowest states are too close to rank with confidence."], "on_the_method": {"known_error": "We have no test on magnets or on bands as narrow as its electrons' and holes', whose masses depend strongly on the functional and the U, and whose real carriers often hop as small polarons."}}, "run_times": {"this_property": ["r²SCAN+U single point with band energies, 6 runs (37 atoms, 144 k-points, spin-polarised): from 3.1 min (bands at 2 k-points) to 8.4 min (bands at 320 k-points) on 16 vCPUs, summing to 35 min.", "BoltzTraP2, band interpolation and Boltzmann transport (37 atoms, 10 bands, 477 irreducible k-points): 7 s on 4 vCPUs (AMD EPYC).", "Together these used 9.2 vCPU-hours."]}}